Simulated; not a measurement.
{"formula": "LaCuOTe", "space_group": "P4/nmm", "property": "relaxed structure and ground state", "method": {"name": "PBE", "program": "dft", "in_general": "The crystal is relaxed with density functional theory in a plane-wave PAW code, using PBE, a GGA functional, with spin. DFT starts from a learned potential's guess (PET-MAD or PET-OMat) where that lies near the starting structure, and from the starting structure too where the guess goes far. A few collinear magnetic orders are tried wherever a moment survives, and the relaxation keeps the starting symmetry unless such an order lowers it. All this is at 0 K, for perfectly ordered crystals, without zero-point energy, spin–orbit coupling, a Hubbard U or long-range dispersion forces.", "caveats": ["Spin–orbit coupling, which is left out, may narrow this gap. In our tests on 257 tellurides, pooled over methods from PBE and r²SCAN to hybrids and G₀W₀, it took 0.2 eV off the gap in the median, and up to 0.6."]}, "values": {"volume_Å3_per_atom": 20.69, "density_g_per_cm3": 6.94, "formation_energy_eV_per_atom": -1.879, "band_gap_eV": 1.2, "least_direct_gap_eV": 1.2, "magnetic_order": "none"}, "structure": {"origin_choice": 2, "cell": {"a": 4.19, "c": 9.428}, "sites": [["La", "2c", 0.25, 0.25, 0.3742], ["Cu", "2a", 0.75, 0.25, 0], ["O", "2b", 0.75, 0.25, 0.5], ["Te", "2c", 0.25, 0.25, 0.8251]], "relaxed_in": "PBE", "starting_structure": "a calculated one from the Materials Project", "before_relaxation": {"space_group": "P4/nmm", "origin_choice": 2, "cell": {"a": 4.183, "c": 9.385}, "sites": [["La", "2c", 0.25, 0.25, 0.3737], ["Cu", "2a", 0.75, 0.25, 0], ["O", "2b", 0.75, 0.25, 0.5], ["Te", "2c", 0.25, 0.25, 0.8244]]}}, "notes_on_the_results": {"notes": ["Relaxed LaCuOTe: space group P4/nmm, 8 atoms in the primitive cell, 20.69 Å³ per atom, 6.94 g/cm³", "Neighbours: La has 4 O at 2.41 Å and 4 Te at 3.51 Å [LaO₄Te₄ square antiprism; 1 more Te at 4.25 Å]. Cu has 4 Te at 2.67 Å and 4 Cu at 2.96 Å [CuTe₄ tetrahedron, angles 104 to 112°]. O has 4 La at 2.41 Å. Te has 4 Cu at 2.67 Å and 4 La at 3.51 Å. The shortest La–La distance is 3.80 Å.", "Formation energy: −1.879 eV per atom, from double hcp La (space group P6_3/mmc), fcc Cu (space group Fm-3m), O₂ molecules and trigonal Te (space group P3_121).", "Magnetism: no moments survive from a start with parallel spins.", "Band gap (PBE): 1.20 eV, direct, at Γ. Spin–orbit coupling, which is left out, may narrow this gap. In our tests on 257 tellurides, pooled over methods from PBE and r²SCAN to hybrids and G₀W₀, it took 0.2 eV off the gap in the median, and up to 0.6."]}, "run_times": {"this_calculation": ["PBE single point, 2 runs (8 atoms): 6 s (256 k-points) and 7 s (64 k-points, spin-polarised) on 4 vCPUs (AMD EPYC).", "PBE relaxation (8 atoms, 64 k-points, 5 steps): 5 s on 4 vCPUs (AMD EPYC).", "PBE single point with band energies, 2 runs (8 atoms, 64 k-points): 4 s (bands at 3 k-points) and 6 s (bands at 58 k-points) on 4 vCPUs (AMD EPYC).", "Together these used 1.9 vCPU-minutes."]}}